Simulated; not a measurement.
{"formula": "RbTl(SO4)2", "space_group": "R32", "property": "refractive index and optical absorption", "method": {"name": "r²SCAN by independent particles, moved to HSE06's gap, without excitons, local fields, phonons or spin–orbit coupling", "program": "dft", "known_error": "In our tests on 54 crystals with direct gaps over 1.2 eV, it missed the refractive index measured below the gap by 3% on average, while Abbe numbers were about a quarter too high, and absorption near the edge was often only half the measured."}, "notes": ["If p, d or f levels of Tl form a band edge, spin–orbit coupling mixes them, which can brighten a weak or forbidden transition, though not one that parity forbids, and can shrink the spread between polarisations.", "The onsets share the error of HSE06's gap. In our tests on 150 semiconductors to which it gave 1 to 4 eV, HSE06 missed the measured gap by 0.3 eV on average, and was up to about 1 eV too narrow in ionic ones.", "Coordinates of k are in the reciprocal axes of the conventional cell.", "The remaining notes are on the crystal's structure and ground state.", "A real form can lie above another if it is made at high pressure or temperature. DFT can also misrank two forms, as r²SCAN puts rutile above anatase, and hcp Co above bcc.", "The gap in r²SCAN is typically 20 to 30% too narrow, by our tests."], "values": {"refractive_index_at_long_wavelengths": 1.7, "electronic_permittivity": 2.89, "refractive_index_at_589_nm": 1.73, "refractive_index_at_589_nm_by_polarisation": {"across c": 1.71, "along c": 1.78}, "birefringence_at_long_wavelengths": 0.054, "birefringence_at_589_nm": 0.066, "abbe_number": 27, "onset_of_direct_absorption_at_1_per_μm_eV": 4.13, "onset_above_band_gap_eV": 0.23, "onset_of_direct_absorption_at_10_per_μm_eV": 4.3, "direct_absorption_at_589_nm_per_μm": 0, "efficiency_of_an_ideal_solar_cell_0.5_μm_thick_by_direct_absorption_percent": 0.0}, "structure": {"cell": {"a": 4.903, "c": 25.857}, "sites": [["Rb", "3a", 0, 0, 0], ["Tl", "3b", 0, 0, 0.5], ["S", "6c", 0, 0, 0.2415], ["O", "6c", 0, 0, 0.2976], ["O", "18f", 0.0052, 0.7159, 0.2219]], "relaxed_in": "r²SCAN", "starting_structure": "a calculated one from the Materials Project"}, "ground_state": {"method": "r²SCAN", "program": "dft", "energy_above_hull_meV_per_atom": 13, "magnetic_order": "none"}, "notes_on_the_results": {"notes": ["Every transition is moved up by 1.18 eV, which makes the least direct gap 3.91 eV, as in HSE06. That is also its band gap, to within 0.02 eV.", "The transition across r²SCAN's least direct gap, at a point near k = (0, 0, 0.35), is forbidden or nearly so: its Kane energy 2|p|²/m is under 0.01 eV. The first transition at that point whose mean Kane energy is 1 eV or more lies 1.88 eV higher.", "Some polarisation reaches 1 per μm at 4.08 eV, and at 4.27 eV all of them do, a spread of 0.20 eV. By axis, it is first reached at 4.27 eV across c and 4.08 eV along c.", "Up to 11 eV, the mean ε₂, smoothed, has peaks of 2.6 at 4.7 eV, 2.4 at 6.3 eV and 1.9 at 7.4 eV.", "The remaining notes are on the crystal's structure and ground state.", "The crystal lies 13 meV per atom above another structure of this formula, one from OQMD in space group C2."]}, "run_times": {"this_property": ["HSE06 single point with band energies (12 atoms, 50 k-points, bands at 5 k-points): 23 s on 16 vCPUs (AMD EPYC).", "r²SCAN single point with independent-particle optics, 2 runs (12 atoms, 108 k-points): 12 s (1 k-point for the optics, 20 empty bands) and 3.8 min (39 empty bands) on 4 vCPUs (AMD EPYC).", "Together these used 22 vCPU-minutes."]}}